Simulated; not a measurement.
{"formula": "Ca3Ni8Cu", "space_group": "R-3m", "property": "magnetocrystalline anisotropy and orbital moments", "method": {"name": "r²SCAN with spin–orbit coupling, in the projected form, by second variation, summed by tetrahedra, without the spins' canting", "program": "dft", "known_error": "On 20 ferromagnetic metals in our tests, given their measured structures and orders, it had the measured easy direction for 16 and the anisotropy constant within a factor of two for 10, but another order can reverse its sign. r²SCAN has no unique form for spins that can tilt. On 60 random magnets with small cells, in the DFT code but with smearing, older PAW data and coarser k-meshes, the spin–orbit part in its multicollinear form, which we trust less, differed from the projected form's by a median of 21%, and had the other sign for 6."}, "notes": ["These values belong to the calculated collinear order, which may well not be the real one, and another order would have others.", "The anisotropy is for 0 K, and includes the dipolar energy. We haven't tested the orbital moments against measurements.", "An element's sites are numbered as they come in the structure.", "The remaining notes are on the crystal's structure and ground state.", "r²SCAN can give a metal moments that are too large, or that the real one lacks, and can choose the wrong order."], "caution": "The crystal's structure or ground state is in some doubt; see the notes after the results.", "structure": {"cell": {"a": 4.971, "c": 24.142}, "sites": [["Ca", "3a", 0, 0, 0], ["Ca", "6c", 0, 0, 0.1386], ["Ni", "6c", 0, 0, 0.3323], ["Ni", "18h", 0.1672, 0.8328, 0.2537], ["Cu", "3b", 0, 0, 0.5]], "relaxed_in": "r²SCAN", "starting_structure": "a calculated one from the Open Quantum Materials Database"}, "values": {"anisotropy_constant_MJ_per_m3": 0.22, "anisotropy_energy_meV_per_magnetic_atom": 0.03, "easy_axis": "c", "direction_is_clear_of_the_k_point_error": true, "spin_magnetisation_T": 0.18, "orbital_moments_μB": {"spins along c": {"Ni1": 0.029, "Ni2": 0.032}, "spins along a": {"Ni1": 0.039, "Ni2": 0.03}}}, "ground_state": {"method": "r²SCAN", "program": "dft", "energy_above_hull_meV_per_atom": 3, "magnetic_order": "ferromagnetic", "kind_of_order_is_decided_in_this_method": false}, "notes_on_the_results": {"notes": ["Spin–orbit coupling is added to the collinear state by second variation. In r²SCAN the spin moments within atomic spheres are Ca1 −0.04, Ca2 −0.05, Ni1 0.49, Ni2 0.40 μB.", "The easy axis is c. Spins at right angles to it, along a, cost 0.0299 meV per magnetic atom more, so K = 0.223 MJ/m³, to within about 0.021 from the k-points and how they are summed.", "In meV per magnetic atom, the energy along a less that along c is made of +0.0245 from spin–orbit coupling in second variation with smearing, +0.0056 from removing the smearing and −0.0001 from the dipolar fields between the atoms (without a sample's shape). Half the change in each element's spin–orbit energy is Ca +0.0003, Ni +0.0236, Cu +0.0000. That splits what two elements cause together equally between them, and would add up to the first part if second order were exact.", "Orbital moments are means over a site's atoms, projected on orthogonalised (Löwdin) atomic orbitals, in second variation, and positive where parallel to the atom's spin.", "The anisotropy field 2|K|/M would be 3.11 T and the hardness 2.94, but no field, magnetic hardness or energy product is given as a value where μ₀M is under 0.2 T.", "The dipolar part is summed over the spin density of the run without spin–orbit coupling. It leaves out each atom's field on itself, taking an atom to be all the points that lie nearest to it. With touching spheres as the atoms, it would be +0.0000 meV per magnetic atom, in place of −0.0001.", "In its projected form, r²SCAN sees the spin density only along the direction that is being tested, so a tilt of the spins away from that direction has no exchange field. Symmetry lets the spins cant when they lie along some of these directions. The projected form leaves out the energy of that canting, which can exceed the whole anisotropy, and reverse its sign.", "The finest k-mesh has 2,048 points. The directions' energies are summed on it by tetrahedra, which have no smearing but converge more slowly with the k-mesh. The density, the spin and orbital moments and the elements' shares have a Gaussian smearing of 0.1 eV. The PAW data and the cutoff, of 528 eV, are the defaults of the DFT code.", "The remaining notes are on the crystal's structure and ground state.", "The magnetic order is undecided, since the lowest states are too close to rank with confidence."]}, "run_times": {"this_property": ["r²SCAN single point (12 atoms, 256 k-points, spin-polarised): 21 s on 4 vCPUs (Intel Xeon).", "NumPy and SciPy, dipolar sum over the spin density: 4 s on 4 vCPUs (Intel Xeon).", "r²SCAN single point with force-theorem magnetic anisotropy, continued from the converged state (12 atoms, 256 k-points, 2,048-point k-mesh for the non-self-consistent bands, spin-polarised): 3.1 min on 4 vCPUs (Intel Xeon).", "Together these used 14 vCPU-minutes."]}}